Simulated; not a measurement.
{"formula": "AuGeTeO6", "space_group": "C2/c", "property": "relaxed structure and formation energy", "method": {"name": "r²SCAN", "program": "dft", "known_error": "On oxides and halides in our tests, it missed measured formation enthalpies by 0.07 eV per atom and volumes by 1% on average. Its competing phases and elements may have used any of our builds. Put on one zero, their energies agreed within 0.13 meV per atom in nine of ten, but about one magnetic run in fifty ended in another state."}, "notes": ["A learned potential took the relaxation's first steps, and DFT finished it. No distortion of lower symmetry was looked for, except any that an order of spins or orbitals brings, so the crystal may be unstable against one.", "The values with spin–orbit coupling rest on a further run, with no atom moved and the spins started along c. All the others leave it out.", "The hull is built from a list of measured and predicted phases of these elements, in the same method. Most of those were relaxed by a learned potential and then loosely by DFT, which in a few left the potential's cell as it was.", "In our tests the cohesive energies of 22 transition metals missed by 0.4 eV per atom on average, and a compound carries its elements' errors in proportion.", "A label such as O1 counts that element's sites, in the structure's order.", "Our list of phases has no other structure of this formula, so none was compared.", "Its gap is called direct or indirect in the zone of the magnetic cell, which is twice as large as the crystal's primitive cell and folds its bands.", "r²SCAN can choose the wrong magnetic order, or give one to a crystal that really has none."], "caution": "Some of these results are doubtful; see the notes after them.", "values": {"formation_energy_eV_per_atom": -0.975, "energy_above_hull_meV_per_atom": 72, "cohesive_energy_eV_per_atom": 3.93, "band_gap_eV": 0.83, "gap_is_direct": true, "least_direct_gap_eV": 0.83, "density_g_per_cm3": 7.41, "volume_Å3_per_atom": 12.28, "magnetic_order": "antiferromagnetic", "kind_of_order_is_decided_in_this_method": true, "net_moment_μB_per_formula_unit": 0.0, "formation_energy_with_spin_orbit_eV_per_atom": -0.967, "band_gap_with_spin_orbit_eV": 0.78, "dimensions_of_bonding": 3, "is_polar": false, "nearest_neighbours_Å": {"Ge–O": 1.85, "Te–O": 1.9, "Au–O": 2.12}, "neighbours": {"Au": "6 O (2 at 2.12, 2 at 2.27 and 2 at 2.79 Å) [AuO₄ square, angles 86 to 94°; 2 more O at 3.11 Å]", "Ge": "6 O (2 at 1.85, 2 at 1.93 and 2 at 1.94 Å) [GeO₆ octahedron, angles 80 to 96°]", "Te": "6 O (2 at 1.90, 2 at 1.94 and 2 at 1.96 Å) [TeO₆ octahedron, angles 79 to 96°]", "O1": "1 Ge at 1.93 Å, 1 Te at 1.94 Å (Ge–O–Te 101°) and 1 Au at 2.27 Å", "O2": "1 Ge at 1.94 Å, 1 Te at 1.96 Å and 1 Au at 2.12 Å", "O3": "1 Ge at 1.85 Å, 1 Te at 1.90 Å (Ge–O–Te 102°) and 1 Au at 2.79 Å"}, "shortest_distances_of_other_pairs_Å": {"Au–Ge": 3.57}, "lowest_mixture_of_other_formulas": [{"formula": "TeO3", "space_group": "R-3c", "share_of_atoms": 0.444, "formation_energy_eV_per_atom": -0.932, "structure_is_from": "the Materials Project"}, {"formula": "GeO2", "space_group": "P4_2/mnm", "share_of_atoms": 0.333, "formation_energy_eV_per_atom": -1.818, "structure_is_from": "the Materials Project"}, {"formula": "Au2O3", "space_group": "Fdd2", "share_of_atoms": 0.185, "formation_energy_eV_per_atom": -0.144, "structure_is_from": "the Materials Project"}, {"formula": "Au", "share_of_atoms": 0.037}], "energy_above_that_mixture_meV_per_atom": 72}, "structure": {"cell": {"a": 5.017, "b": 8.961, "c": 9.847, "beta": 92.8}, "sites": [["Au", "4a", 0, 0, 0], ["Ge", "4e", 0, 0.2886, 0.25], ["Te", "4e", 0, 0.6208, 0.25], ["O", "8f", 0.1426, 0.4538, 0.3558], ["O", "8f", 0.1904, 0.1426, 0.3625], ["O", "8f", 0.2044, 0.2357, 0.8528]], "relaxed_in": "r²SCAN", "before_relaxation": {"source": "a calculated one from the Alexandria database", "space_group": "P-31c", "cell": {"a": 5.158, "c": 9.806}, "sites": [["Au", "2b", 0, 0, 0], ["Ge", "2c", "1/3", "2/3", 0.25], ["Te", "2d", "2/3", "1/3", 0.25], ["O", "12i", 0.0052, 0.3729, 0.1415]]}}, "notes_on_the_results": {"notes": ["The crystal's relaxation began in space group P-31c with 18 atoms in the primitive cell, and didn't keep that symmetry.", "Through its 6 O, Au shares corners with 6 Ge and 6 Te. Through its 6 O, Ge shares edges with 3 Te, and corners with 6 Au. Through its 6 O, Te shares edges with 3 Ge, and corners with 6 Au.", "The formation energy is relative to fcc Au, diamond Ge, trigonal Te and O₂ molecules.", "Against the structure on which the magnetic orders were first compared, the lowest one's relaxation strains the crystal by up to 3.0% and shifts atoms by up to 0.46 Å.", "Without a U, the gap in r²SCAN of a compound with moments on an open d shell can be several times too narrow."]}, "run_times": {"relaxation_and_ground_state": ["The learned potential PET-MAD, first guess at the structure, which DFT may not use (18 atoms): 21 s on 4 vCPUs (AMD EPYC).", "r²SCAN single point, 2 runs (18 atoms): 12 s (48 k-points, spin-polarised) and 13 s (196 k-points, light settings) on 4 vCPUs (AMD EPYC).", "r²SCAN single point, 19 runs (spin-polarised): from 7 s (18 atoms, 196 k-points, light settings) to 4.0 min (72 atoms, 192 k-points) on 16 vCPUs (AMD EPYC), summing to 17 min.", "r²SCAN relaxation, 4 runs (spin-polarised): from 19 s (18 atoms, 256 k-points, 6 steps) to 3.1 min (36 atoms, 96 k-points, 12 steps) on 16 vCPUs (AMD EPYC), summing to 5.4 min.", "r²SCAN single point with band energies, 4 runs (36 atoms, spin-polarised): from 22 s (36 k-points, bands at 13 k-points) to 2.4 min (384 k-points, bands at 120 k-points) on 16 vCPUs (AMD EPYC), summing to 6.7 min.", "r²SCAN+SOC single point with band energies (36 atoms, 36 k-points, bands at 13 k-points): 79 s on 16 vCPUs (AMD EPYC).", "Together these used 8.1 vCPU-hours."]}}